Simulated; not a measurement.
{"formula": "Ba8PdBi5", "space_group": "I-4", "property": "electric field gradients and quadrupole couplings", "method": {"name": "r²SCAN+rVV10", "program": "our DFT code", "known_error": "In our tests on 74 crystals, 83 quadrupole couplings of various elements lay typically 10% from the measured ones, and within 25% four times in five, though small ones can be far off."}, "notes": ["The gradients are for atoms at rest. Vzz is the tensor's principal value of largest size. A coupling is the size of eQVzz/h, for the isotope's tabulated quadrupole moment Q (Stone, IAEA, INDC(NDS)-0833, 2021, and for Bi arXiv:2503.19488). A site's number counts its element's sites in the structure's order. The gradients are calculated with harder PAW data than usual, which can change the gradients at elements other than Bi by about a tenth.", "Spin–orbit coupling is left out, which can move the gradients at and beside Bi. In our tests it moved some heavy elements' by next to nothing, and Bi's in Bi₂Se₃ by over half.", "The gradient at Pd is what is left of large parts that cancel. In our repeats of gradients over 0.3 × 10²¹ V/m² that passed our other checks, our DFT code's and VASP's sizes differed by over a quarter at 3 of 36 sites of Pd and 12 of 55 of Pt."], "caution": "Some of these results are doubtful; see the notes after them.", "structure": {"cell": {"a": 10.468, "c": 10.503}, "sites": [["Ba", "8g", 0.0685, 0.3127, 0.9521], ["Ba", "8g", 0.0748, 0.176, 0.3043], ["Pd", "2a", 0, 0, 0], ["Bi", "2c", 0, 0.5, 0.25], ["Bi", "8g", 0.1248, 0.2498, 0.6274]], "relaxed_in": "r²SCAN+rVV10", "starting_structure": "a calculated one from the Alexandria database"}, "values": {"sites": {"Ba1": {"Vzz_1e21_V_per_m2": 6.84, "asymmetry": 0.77, "isotope": "137Ba", "quadrupole_coupling_size_MHz": 39.0, "highest_NQR_line_MHz": 21.4}, "Ba2": {"Vzz_1e21_V_per_m2": -6.32, "asymmetry": 0.93, "isotope": "137Ba", "quadrupole_coupling_size_MHz": 36.1, "highest_NQR_line_MHz": 20.5}, "Pd": {"Vzz_1e21_V_per_m2": -2.1, "asymmetry": 0.0, "isotope": "105Pd", "quadrupole_coupling_size_MHz": 33.5, "highest_NQR_line_MHz": 10.1}, "Bi1": {"Vzz_1e21_V_per_m2": 5.9, "asymmetry": 0.0, "Vzz_axis": "along c", "isotope": "209Bi", "quadrupole_coupling_size_MHz": 60.2, "highest_NQR_line_MHz": 10.0}, "Bi2": {"Vzz_1e21_V_per_m2": 9.53, "asymmetry": 0.37, "Vzz_axis": "towards a neighbouring Ba", "isotope": "209Bi", "quadrupole_coupling_size_MHz": 97.2, "highest_NQR_line_MHz": 16.0}}}, "ground_state": {"method": "r²SCAN+rVV10", "program": "our DFT code", "energy_above_hull_meV_per_atom": 61, "magnetic_order": "none"}, "notes_on_the_results": {"notes": ["By Löwdin's projections, Bi1's p orbital along the axis of Vzz holds 1.28 electrons, and the two across it 1.28 each on average; Bi2's p orbital along the axis of Vzz holds 1.28 electrons, and the two across it 1.29 each on average. These counts move charge from anions to cations, so they compare only between sites with like neighbours, and to about 0.03 electron. In our tests an imbalance of under 0.2 electron followed the gradient poorly.", "At Ba1, Ba2 and Pd, a coarser mesh of k-points may change the gradient by up to a quarter, or by 0.04 × 10²¹ V/m² where it is small.", "Where the asymmetry is near 1, Vzz's sign and axis say little.", "The remaining notes are on the crystal's structure and ground state.", "The ground state's Fermi level lies about 0.2 eV below a gap of about 1.0 eV, with 1 hole between them for every 14 atoms.", "Spin–orbit coupling takes the ground state's density of states at the Fermi level from 0.77 to 0.45 per eV per atom. So large a change may come from a sharp peak, and is then unreliable."]}, "run_times": {"this_property": ["Our DFT code, r²SCAN+rVV10 single point with electric field gradients, 2 runs (14 atoms, 800 eV cutoff): 73 s (192 k-points) and 95 s (7×7×7 k-mesh) on 16 vCPUs (AMD EPYC).", "Our DFT code, r²SCAN+rVV10 single point (14 atoms, 192 k-points): 27 s on 16 vCPUs (AMD EPYC).", "Together these used 52 vCPU-minutes."]}}